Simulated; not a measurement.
{"fragment": "CH3CH2CH2CH3", "formula": "C4H10", "face": "CoSi(100)", "about": "Part of a network of reactions for the thermal atomic layer deposition of CoSi on itself. The slab was cut from the crystal at rev-vdW-DF2's lattice (a = 4.419 Å), and is 7.5 Å thick, with its lowest 50% of atoms held and Co and Si outermost. In rev-vdW-DF2 it had the lowest surface energy, by only 1 to 3%, of 29 endings of 6 low-index faces that aren't polar, each in its smallest cell, at chemical potentials midway between those of the film's equilibria with its two neighbouring solids. In rev-vdW-DF2's tests of this slab with Cl, CO and an adatom, a finer k-mesh than the energies' moved an energy of adsorption by up to 0.008 eV (0.5%), a wider cell (where the site was the same) by 0.005 eV (0.3%), and more held layers by 0.01 eV (0.7%), where the percentages are of those energies' mean size. The clean slab has no moment in rev-vdW-DF2, but r²SCAN+rVV10 has a magnetic state that is 20 meV an atom lower, which isn't used.", "method": "Plane-wave PAW DFT. rev-vdW-DF2 made the structures and vibrations, from starts that learned potentials proposed, and r²SCAN+rVV10, optB88-vdW and RPBE are single points on those structures. optB88-vdW is close kin to rev-vdW-DF2, so their agreement shows little, and RPBE has no dispersion, so it binds large fragments too weakly. A star marks what is adsorbed. Each fragment is alone in its cell on a clean face, where a film that grows is crowded and rough. Energies are electronic, with no zero-point energy unless they say so. The slab is Co48Si48, with its lowest 48 atoms held, in a cell of 1.17 nm² by 25 Å, with a dipole correction. Its k-mesh is 2×2 shifted for structures and 3×3 for energies, which are extrapolated from a Gaussian smearing of 0.2 eV. Each energy had a search for lower electronic states. rev-vdW-DF2's also tested for a magnet, and the other methods have spin only where it found one. Free molecules and solids were relaxed in rev-vdW-DF2 too, in cells and meshes of their own, and each method has one cutoff for them and the slab. Atoms count as bonded within 1.22 times the sum of their covalent radii plus 0.1 Å, and hollows of different stacking aren't told apart. Wavenumbers are with the slab held still, so by the reduced mass the stretch of a bond to one of its atoms is too low, by up to about half where that atom is much the lighter.", "search": "The learned potential PET-MAD relaxed 112 starts, which were made by docking it at random sites. It then tried 64 changes to the lowest. Another learned potential relaxed 144 more starts. DFT relaxed 4 of the proposed structures.", "known_errors": ["Against 9 binding energies of H, O and small molecules on Ru, Rh and Ir, derived from measurements, the mean absolute error was 0.33 eV (29% of the mean size) in rev-vdW-DF2, 0.49 (43%) in r²SCAN+rVV10, 0.33 (29%) in optB88-vdW and 0.29 (25%) in RPBE. In rev-vdW-DF2, all of them were too strong. RPBE's error is mostly that of NH₃ and two alkanes, which it binds too weakly or not at all. In rev-vdW-DF2, 7 differences between them of over 0.2 eV (0.61 on average) were 25% off, and 100% had the right sign. So rev-vdW-DF2 missed our pass mark (0.2 eV and 25%, with differences under 50% off and 85% right in sign). Trends between faces are barely tested. No measured case had a halogen, a precursor or a large ligand, or was on Mo or a compound.", "A random 75 early fragments were searched again, about three times as hard and from another seed. In rev-vdW-DF2 that found a state over 0.1 eV lower (3% of a mean formation energy) in 6 of them, by at most 0.8 eV. The larger ones among them had had about 50 to 65 starts on PET-MAD, where later ones have 112."], "adsorption_energy_eV": {"reaction": "CH3CH2CH2CH3(g) → CH3CH2CH2CH3*", "rev-vdW-DF2": -0.56, "r²SCAN+rVV10": -0.64, "optB88-vdW": -0.64, "RPBE": 0.19, "range": "0.83 eV, 164% of their mean size (0.08 eV without RPBE)", "signs": "differ, but only by RPBE's"}, "formation_energy_eV": {"reaction": "4 CH4(g) → CH3CH2CH2CH3* + 3 H2(g)", "rev-vdW-DF2": 1.39, "r²SCAN+rVV10": 1.58, "optB88-vdW": 1.32, "RPBE": 2.57, "range": "1.25 eV, 73% of their mean size (0.26 eV without RPBE)", "signs": "agree"}, "desorption": {"about": "Whole, by detailed balance with an ideal gas, assuming that every collision sticks with no barrier, on 15 sites a nm². It may react sooner. The adsorbate's atoms vibrate harmonically on a rigid slab, with imaginary modes and those under 50 cm⁻¹ raised to that, which understates the entropy of what is loosely bound.", "°C": [200, 300, 400], "rev-vdW-DF2_zero_point_change_on_adsorbing_eV": -0.02, "free_energy_of_adsorption_at_10_Pa_eV": {"rev-vdW-DF2": [0.57, 0.8, 1.03], "r²SCAN+rVV10": [0.5, 0.73, 0.96], "optB88-vdW": [0.49, 0.72, 0.95]}, "log10_rate_constant_per_s": {"rev-vdW-DF2": [10.1, 11.0, 11.7], "r²SCAN+rVV10": [9.3, 10.4, 11.1], "optB88-vdW": [9.2, 10.3, 11.1], "range": [0.9, 0.7, 0.6]}, "unbound_at_this_structure_or_too_weakly_bound_for_a_rate_in": ["RPBE"]}, "in_rev-vdW-DF2": {"bonded": "no bond to the slab", "bonds_to_the_slab_Å": "none, and the nearest contact is 1.88 Å", "own_bonds_Å": {"C1–C5": 1.52, "C5–C8": 1.52, "C8–C11": 1.53}, "bader_charge_e": -0.0, "bader_charges_e": {"C1": 0.03, "C5": 0.06, "C8": 0.06, "C11": 0.02}, "work_function_eV": {"clean": 4.79, "with_it": 4.42}, "largest_move_of_a_slab_atom_Å": 0.04, "wavenumbers_cm-1": "3i 29 46 83 98 115 190 223 260 283 421 664 764 826 902 950 1004 1040 1126 1143 1166 1250 1274 1330 1334 1360 1361 1422 1437 1440 1440 1445 2569 2896 2922 2927 2931 2945 2981 2992 2997 3006", "poses_and_their_eV_above_it_on_the_structures_mesh": [["no bond to the slab", 0.0], ["no bond to the slab", 0.02]], "structure_Å": "C1 0.00 0.00 3.16; H2 0.04 0.23 4.24; H3 0.98 0.24 2.72; H4 -0.75 0.66 2.70; C5 -0.36 -1.46 2.95; H6 0.42 -2.13 3.35; H7 -0.36 -1.69 1.83; C8 -1.73 -1.85 3.50; H9 -2.51 -1.24 3.00; H10 -1.77 -1.56 4.57; C11 -2.05 -3.33 3.36; H12 -3.04 -3.58 3.78; H13 -2.06 -3.64 2.30; H14 -1.30 -3.96 3.87"}, "run_times": ["a search for a fragment's poses with the learned potential PET-MAD (110 atoms): 866 s on 16 vCPUs (AMD EPYC).", "relaxations with a learned potential, and not DFT (110 atoms): 29 s on one shared H100.", "rev-vdW-DF2 relaxation of a slab, 5 runs (96 to 110 atoms): 26 to 487 s each on 16 vCPUs (AMD EPYC, Intel Xeon).", "rev-vdW-DF2 single point on a slab, with a search for lower electronic states, 3 runs (96 to 110 atoms): 18 to 657 s each on 16 vCPUs (AMD EPYC).", "r²SCAN+rVV10 single point on a slab, with a search for lower electronic states, 2 runs (96 to 110 atoms): 173 to 228 s each on 16 vCPUs (AMD EPYC).", "optB88-vdW single point on a slab, with a search for lower electronic states, 2 runs (96 to 110 atoms): 42 to 87 s each on 16 vCPUs (AMD EPYC).", "RPBE single point on a slab, with a search for lower electronic states, 2 runs (96 to 110 atoms): 36 to 71 s each on 16 vCPUs (AMD EPYC).", "rev-vdW-DF2 force constants of an adsorbate by finite differences in the DFT code, 3 runs (110 atoms): 536 to 781 s each on 16 vCPUs (AMD EPYC)."]}